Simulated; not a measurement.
{"formula": "SrSe", "space_group": "Fm-3m", "property": "relaxed structure and ground state", "method": {"name": "r²SCAN", "program": "VASP 6.6.1", "in_general": "The crystal is relaxed with density functional theory in VASP, a plane-wave PAW code, using r²SCAN, a meta-GGA functional, with spin. DFT starts from a learned potential's guess (PET-MAD or PET-OMat) where that lies near the starting structure, and from the starting structure too where the guess goes far. A few collinear magnetic orders are tried wherever a moment survives, and the relaxation keeps the starting symmetry unless such an order lowers it. All this is at 0 K, for perfectly ordered crystals, without zero-point energy, spin–orbit coupling, a Hubbard U or long-range dispersion forces. VASP gives the energies, forces and stresses, and our own optimiser moves the atoms and the cell, with the stress corrected for the finite cutoff."}, "values": {"volume_Å3_per_atom": 30.88, "density_g_per_cm3": 4.48, "formation_energy_eV_per_atom": -2.376, "cohesive_energy_eV_per_atom": 4.54, "band_gap_eV": 2.67, "least_direct_gap_eV": 3.25, "magnetic_order": "none"}, "structure": {"cell": {"a": 6.275}, "sites": [["Sr", "4a", 0, 0, 0], ["Se", "4b", 0.5, 0.5, 0.5]], "relaxed_in": "r²SCAN", "starting_structure": "a measured one from the Crystallography Open Database", "before_relaxation": {"space_group": "Fm-3m", "cell": {"a": 6.23}, "sites": [["Sr", "4a", 0, 0, 0], ["Se", "4b", 0.5, 0.5, 0.5]]}}, "measured": ["Measured at an unlisted temperature: a = 6.230 Å (Wyckoff, Crystal Structures, volume 1, 1963; COD 9008729). The relaxed volume is 2.2% larger."], "notes_on_the_results": {"notes": ["Relaxed SrSe: space group Fm-3m, 2 atoms in the primitive cell, 30.88 Å³ per atom, 4.48 g/cm³", "Neighbours: Sr has 6 Se at 3.14 Å [SrSe₆ octahedron]. Se has 6 Sr at 3.14 Å.", "Formation energy: −2.376 eV per atom, from fcc Sr (space group Fm-3m, ferromagnetic in r²SCAN, unlike the real metal; the moments lower it by about 8 meV per atom) and trigonal Se (space group P3_121).", "Magnetism: no moments survive from a start with parallel spins.", "Band gap (r²SCAN): 2.67 eV, indirect, from Γ to X. The least direct gap is 3.25 eV, at X."]}, "run_times": {"this_calculation": ["VASP, r²SCAN single point, 2 runs (2 atoms): 16 s (7×7×7 k-mesh) and 17 s (4×4×4 k-mesh, spin-polarised, light settings) on 4 vCPUs (AMD EPYC).", "The learned potential PET-OMat, finite-difference Hessian to precondition DFT's relaxation (2 atoms): 10 s on 4 vCPUs (AMD EPYC).", "VASP, r²SCAN relaxation (2 atoms, 4×4×4 k-mesh, 3 steps): 35 s on 4 vCPUs (AMD EPYC).", "VASP, r²SCAN single point with band energies (2 atoms, 5×5×5 k-mesh, bands at 52 k-points): 31 s on 4 vCPUs (AMD EPYC).", "Together these used 7.3 vCPU-minutes."]}}